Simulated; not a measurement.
{"formula": "Mn(SCN)2", "space_group": "C2/m", "property": "lattice thermal conductivity", "of": {"temperature_K": 300}, "method": {"name": "the phonons' Boltzmann equation with three-phonon, four-phonon and isotope scattering but none by spins, and wave-like tunnelling between branches, on forces from r²SCAN+rVV10", "program": "The DFT code, phono3py 4.13 and FourPhonon 1.3, with our own scripts for the force constants", "known_error": "In our tests near 300 K, some in PBEsol, crystals that were too anharmonic for this method or had imaginary modes came out at 0.3 to 4 times the measured value."}, "notes": ["The crystal is taken as perfectly ordered, and any mixing of its elements on one kind of site, as in a solid solution, would usually lower the conductivity, and greatly if their masses differ widely.", "The forces are those of the antiferromagnetic state that was calculated, at 0 K. Heat that the spins carry is left out, and so is their scattering of phonons. That scattering would lower the lattice's part, above all where the spins are disordered. In our test at 300 K, MnF₂, MnO and MnTe, and NiO and Fe₂O₃ with a U, came out at 0.7 to 1.4 times their measured conductivities, but Cr₂O₃ at 3.4 times.", "Wavevectors q are in the reciprocal axes of the conventional cell.", "The remaining notes are on the crystal's structure and ground state.", "Without a U, the gap in r²SCAN+rVV10 of a compound with moments on an open d shell can be several times too narrow.", "r²SCAN+rVV10 can choose the wrong magnetic order, or give one to a crystal that really has none."], "caution": "Some of these results are doubtful; see the notes after them.", "structure": {"cell": {"a": 10.653, "b": 3.846, "c": 6.11, "beta": 103.22}, "sites": [["Mn", "2a", 0, 0, 0], ["C", "4i", 0.2424, 0, 0.7802], ["N", "4i", 0.1419, 0, 0.8273], ["S", "4i", 0.3829, 0, 0.7162]], "relaxed_in": "r²SCAN+rVV10", "starting_structure": "a calculated one from the Open Quantum Materials Database"}, "values": {"conductivity_W_per_m_K": null}, "ground_state": {"method": "r²SCAN+rVV10", "program": "dft", "energy_above_hull_meV_per_atom": 268, "magnetic_order": "antiferromagnetic"}, "notes_on_the_results": {"notes": ["The conductivity isn't settled, since the calculation gives its phonons a mean width of 8.4% of their frequencies, which is too wide for the method, whose limit is 8%. That width may be the method's error, since the crystal has stiff bonds, with phonons up to 2189 cm⁻¹, and where such bonds swing, as in a molecular ion, this method can overstate four-phonon scattering. Without four-phonon scattering, whose calculated rates are unsure once they are so high, the mean width would be 3.5%. The fitted force constants give no imaginary phonon.", "The solution itself came to 2.09 W/(m K), as a mean over directions. That and the figures below may be far off, and count as no values. In our tests, crystals that were too anharmonic mostly came out at 0.4 to 0.9 times their measured conductivities, but CuI at 4 times. The force constants were fitted to the forces in 98 randomly displaced supercells, with Born charges found by perturbation theory with PBEsol+U, on the crystal as relaxed in that, with a U of 3.9 eV on Mn.", "By direction, the solution came to 3.88 W/(m K) along a, 1.63 along b and 0.98 along c, and its principal values are 0.77, 1.63 and 3.89. The lowest lies 2° from the normal to a and b. Across weak bonds the value is the least sure: in three layered crystals, other random supercells moved it by 11 to 24%, and the ratio of the best direction to the worst by up to 37%.", "The heat capacity is 1.77 MJ/(m³ K). In displacements as large as classical thermal motion's, the cubic forces are 17% of the harmonic ones. The strongest bonds set that figure, which says little of a loosely held atom. Over all the modes, most of which carry little heat, the phonons' widths are on average 8.4% of their frequencies, and would be 3.5% without four-phonon scattering. Four-phonon collisions make 23% of the scattering of those that carry the heat.", "Half of the heat is carried by phonons below 47 cm⁻¹, and nine tenths below 94, in a spectrum that reaches 2189 and whose widest gap runs from 837 to 2131. Half is carried by free paths of over 20 nm, in modes that hold 0.96% of the heat capacity. Half is carried by phonons that are faster than 2.8 km/s, and half by those that live longer than 6.6 ps. These medians follow whichever modes still carry the heat, so more scattering can raise them. Those figures are of the mean over directions. In the worst one, half of the heat is carried by modes that hold 0.20% of the heat capacity, and the carriers' velocities have a median component that way of 1.4 km/s, and their lifetimes a median of 11 ps. In the best, those are 0.47%, 4.3 km/s and 6.2 ps.", "By frequency, in steps of 20 cm⁻¹ from zero, the shares of the heat are 12, 15, 39, 8, 16, 4 and 2%, with 3% above 140. By branch, counted from the lowest at each wavevector, the first 6 carry 18, 31, 43, 3, 1 and 1%, and the other 15 together 2%.", "These are the 8 modes with the largest shares of the heat on this mesh of 1,870 wavevectors, each with its number of equivalent wavevectors, its frequency, speed and lifetime, and their joint share: branch 3 at q = (1/5, 0, 0), ×2, 41 cm⁻¹, 6.5 km/s, 14 ps, 2.5%; branch 3 at q = (1/5, 1/17, 0), ×4, 44 cm⁻¹, 6.0 km/s, 9.4 ps, 2.2%; branch 3 at q = (1/5, 1/17, −1/11), ×4, 45 cm⁻¹, 6.0 km/s, 9.9 ps, 2.2%; branch 3 at q = (1/5, 0, −1/11), ×2, 42 cm⁻¹, 6.4 km/s, 12 ps, 2.0%; branch 2 at q = (0, 1/17, 1/11), ×4, 15 cm⁻¹, 2.3 km/s, 57 ps, 1.8%; branch 3 at q = (1/5, 0, 1/11), ×2, 42 cm⁻¹, 6.2 km/s, 15 ps, 1.7%; branch 3 at q = (0, 1/17, 0), ×2, 19 cm⁻¹, 3.6 km/s, 38 ps, 1.6%; branch 3 at q = (1/5, 1/17, −2/11), ×4, 47 cm⁻¹, 5.5 km/s, 10 ps, 1.5%. The modes nearest Γ also stand for the longer waves that the mesh misses, so their shares, and those of the lowest frequencies, depend on the mesh. The four-phonon rates are sampled at random, so the lifetime and share of a mode that is scattered mostly that way can be far off.", "It would be 33% higher without four-phonon scattering, the same with one isotope of each element, and 2% lower by relaxation times, which treat every collision as resisting the flow. Tunnelling between modes gives 11% of it, or 0.23 W/(m K), which is left out of the shares of the heat above. Our own correction for the longest sound waves, which phono3py's mesh samples poorly, gives 9% of the conductivity. In grains of 100 nm, whose walls scatter every phonon, it is 1.66 W/(m K), or 79% as much. That includes 0.23 W/(m K) of tunnelling, which was calculated again with the walls' scattering added to the modes' widths. Of the heat in those grains, tunnelling aside, half is carried below 50 cm⁻¹ and nine tenths below 108, and the lowest three branches carry 90%. With tunnelling, the conductivity within such a grain is 3.09 W/(m K) along a, 1.32 along b and 0.73 along c. Tunnelling isn't calculated again for the mean values without four-phonon scattering and with one isotope of each element, but is held at 0.23 W/(m K).", "By the fitted force constants, the lowest optical mode at Γ is 96 cm⁻¹, moving the atoms mostly along b, with 63% of its kinetic energy on Mn, 20% on N and 11% on C; and the lowest mode of the waves that double the cell, at q = (0, 0, 1/2), is 26 cm⁻¹, moving the atoms mostly along a, with 36% of its kinetic energy on S, 33% on Mn, 17% on N and 14% on C. Under 40 cm⁻¹ the fit can be off by tens of cm⁻¹, and can hide a weak instability. A mode can be low because its atoms are heavy, so these shares needn't show which atom is held most loosely.", "At 300 K its phonons are strongly damped. Heat then also shifts their frequencies, which is left out, and can change the value by a third or more. The widths and the four-phonon share may be too high, and the conductivity too low, since the crystal has stiff bonds, with phonons up to 2189 cm⁻¹, and where such bonds swing, as in a molecular ion, this method can overstate four-phonon scattering.", "A separate calculation of its harmonic spectrum, by frozen waves, found no imaginary mode at its own wavevectors."]}, "run_times": {"this_property": ["Drawing of randomly displaced supercells: 1 s on 4 vCPUs (AMD EPYC).", "r²SCAN+rVV10 single point, 104 runs (spin-polarised): from 7 s (56 atoms, 4 k-points) to 31 s (70 atoms, 8 k-points) on 16 vCPUs (AMD EPYC), summing to 27 min.", "PBEsol+U single point (14 atoms, 36 k-points, spin-polarised): 9 s on 4 vCPUs (AMD EPYC).", "PBEsol+U relaxation, 3 runs (14 atoms, spin-polarised): from 6 s (36 k-points, 2 steps) to 11 s (36 k-points, 10 steps) on 16 vCPUs (AMD EPYC), summing to 27 s.", "PBEsol+U single point with band energies, 3 runs (14 atoms, 150 k-points, spin-polarised): from 9 s (bands at 46 k-points) to 15 s (bands at 102 k-points) on 16 vCPUs (AMD EPYC), summing to 33 s.", "PBEsol+U DFPT permittivity and Born charges with their ground state (14 atoms, 36 k-points, further k-points of its own for the field's response, spin-polarised): 17 s on 16 vCPUs (AMD EPYC).", "phono3py and FourPhonon, phonon Boltzmann transport with three-phonon scattering and randomly sampled four-phonon processes, after a fit of force constants to given forces (7 atoms, 1,870 three-phonon q-points): 6.0 min on 16 vCPUs (AMD EPYC).", "Together these used 9.1 vCPU-hours."]}}